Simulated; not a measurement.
{"formula": "Y6BSe5", "space_group": "C2/m", "property": "optical response and colour of a metal", "method": {"name": "r²SCAN", "program": "dft", "known_error": "In our tests on 21 metals, its reflectance near 633 nm missed the measured one by 4 percentage points in the median, but by 19 to 28 in copper, TiN and AuAl₂, and in an earlier test by 38 in VN."}, "notes": ["The spectrum is that of independent particles, without local fields or spin–orbit coupling. The free electrons' damping isn't calculated, but taken as 0.1 eV. The transitions between bands are smeared by 0.1 eV, and their lifetimes, which would smooth peaks and dips, are left out.", "A reflectance is a flat surface's at normal incidence, and the colour is that of its mirror reflection in daylight. They and ε are means over polarisations. The film is free-standing and has that mean ε, and the sunlight is AM1.5G. The sphere is far smaller than the wavelength, and a value for a range is a mean over photon energy. The dip is the lowest clear local minimum from 390 to 750 nm, and its place is only rough.", "The lowest plasmon is taken as the first energy at which ε₁ rises through zero with an ε₂ under 2, or under 5 if that zero is sharp. The strongest peak of energy loss can lie far higher. Over 8 eV ε₁ often grazes zero, so the plasmon can be many eV wide, and another zero could have counted. Its energy hasn't been tested against measurement."], "values": {"unscreened_plasma_energy_of_free_electrons_eV": 3.97, "least_unscreened_plasma_energy_over_polarisations_eV": 3.85, "polarisation_of_plasmon_and_onset": "none, as they are those of the mean ε", "lowest_plasmon_eV": 16.54, "interband_onset_eV": null, "reflectance_percent": {"450 nm": 19, "550 nm": 23, "633 nm": 27, "650 nm": 28}, "permittivity_at_633_nm": {"ε1": 1.9, "ε2": 5.6}, "dip_in_reflectance": {"wavelength_nm": 500, "reflectance_percent": 18}, "interband_ε2": {"0.5 eV": 11, "0.75 eV": 5.1, "1 eV": 5.9, "1.25 eV": 3.9, "1.5 eV": 3.0, "2 eV": 5.2, "3 eV": 3.9, "5 eV": 7.9}, "colour_CIELAB": {"L*": 55, "a*": 5, "b*": 7, "C*": 9}, "sunlight_absorbed_by_an_opaque_piece_percent": 60, "daylight_through_a_10_nm_film_percent": 63, "width_of_hyperbolic_range_eV": 0.0, "absorption_of_a_small_sphere_in_water_um2_per_um3": {"400 to 700 nm": 18, "700 to 1350 nm": 19}, "mean_interband_ε2_from_800_to_2500_nm": 5.3}, "structure": {"cell": {"a": 7.029, "b": 12.119, "c": 7.002, "beta": 109.48}, "sites": [["Y", "4i", 0.2236, 0, 0.7685], ["Y", "8j", 0.2268, 0.1513, 0.2287], ["B", "2a", 0, 0, 0], ["Se", "2d", 0, 0.5, 0.5], ["Se", "4g", 0, 0.3344, 0], ["Se", "4h", 0, 0.1742, 0.5]], "relaxed_in": "r²SCAN", "starting_structure": "a calculated one from the Alexandria database"}, "ground_state": {"method": "r²SCAN", "program": "dft", "energy_above_hull_meV_per_atom": 0, "magnetic_order": "none"}, "notes_on_the_results": {"notes": ["The free electrons' plasma energy is 3.97 eV (4.1 along b, 4.0 at 37° from a and 3.8 at 18° from c). The mean ε₁ first rises through zero at 1.48 eV, but with an ε₂ of 3.4 that is too damped to count as a plasmon. With such a loss a zero counts only if its width is under a fifth of its energy, and this one's width is 0.31 eV. The lowest zero that is sharp, or has little loss, is the plasmon at 16.54 eV.", "Up to 8 eV, the mean ε₂ of the transitions between bands has local peaks of 5.6 at 1.8 eV and 8.6 at 5.3 eV. It is already over 1 at 0.3 eV, the lowest energy that is looked at, so no onset is given. A clear window, in which it stays under 1 just above the plasmon, is looked for only where the plasmon lies under 5 eV.", "Between 0.5 and 5 eV, a small sphere of it in water absorbs with its most prominent peak at 1.36 eV, where its cross-section for each volume is 36 μm² per μm³ and ε is −3.4 + 3.6i for the polarisation that absorbs most. The sphere's plasmon needs ε₁ near −3.5 and a small ε₂.", "From 7.00 eV to 7.30 eV, ε₁ is negative for one polarisation and positive for another, and that is the widest of several such stretches. But to count as hyperbolic it has to be larger in size than ε₂ in both, and no such range is 0.05 eV wide. Within that stretch it comes nearest at 7.21 eV, where ε is −0.28 + 7.0i at 27° from a and 0.29 + 7.3i along b."]}, "run_times": {"this_property": ["r²SCAN single point with independent-particle optics (12 atoms, 6×6×6 k-mesh, 185 bands, k·p interpolation between the k-points): 67 s on 16 vCPUs (AMD EPYC)."]}}